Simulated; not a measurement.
{"formula": "AgIrTe4", "space_group": "P2/m", "property": "optical response and colour of a metal", "method": {"name": "r²SCAN+rVV10", "program": "dft", "known_error": "In our tests on 21 metals, its reflectance near 633 nm missed the measured one by 4 percentage points in the median, but by 19 to 28 in copper, TiN and AuAl₂, and in an earlier test by 38 in VN."}, "notes": ["The spectrum is that of independent particles, without local fields or spin–orbit coupling. The free electrons' damping isn't calculated, but taken as 0.1 eV. The transitions between bands are smeared by 0.1 eV, and their lifetimes, which would smooth peaks and dips, are left out.", "A reflectance is a flat surface's at normal incidence, and the colour is that of its mirror reflection in daylight. They and ε are means over polarisations. The film is free-standing and has that mean ε, and the sunlight is AM1.5G. The sphere is far smaller than the wavelength, and a value for a range is a mean over photon energy.", "The lowest plasmon is taken as the first energy at which ε₁ rises through zero with an ε₂ under 2, or under 5 if that zero is sharp. The strongest peak of energy loss can lie far higher. Over 8 eV ε₁ often grazes zero, so the plasmon can be many eV wide, and another zero could have counted. Its energy hasn't been tested against measurement."], "values": {"unscreened_plasma_energy_of_free_electrons_eV": 2.4, "least_unscreened_plasma_energy_over_polarisations_eV": 1.4, "polarisation_of_plasmon_and_onset": "in the direction in which the crystal conducts best", "lowest_plasmon_eV": 18.09, "interband_onset_eV": null, "reflectance_percent": {"450 nm": 47, "550 nm": 50, "633 nm": 53, "650 nm": 54}, "permittivity_at_633_nm": {"ε1": 3.0, "ε2": 17}, "interband_ε2": {"0.5 eV": 21, "0.75 eV": 35, "1 eV": 29, "1.25 eV": 23, "1.5 eV": 21, "2 eV": 16, "3 eV": 16, "5 eV": 7.1}, "colour_CIELAB": {"L*": 76, "a*": 1, "b*": 3, "C*": 3}, "sunlight_absorbed_by_an_opaque_piece_percent": 48, "daylight_through_a_10_nm_film_percent": 28, "width_of_hyperbolic_range_eV": 0.0, "absorption_of_a_small_sphere_in_water_um2_per_um3": {"400 to 700 nm": 16, "700 to 1350 nm": 4.1}, "mean_interband_ε2_from_800_to_2500_nm": 27}, "structure": {"cell": {"a": 5.256, "b": 4.063, "c": 7.424, "beta": 91.71}, "sites": [["Ag", "1a", 0, 0, 0], ["Ir", "1f", 0, 0.5, 0.5], ["Te", "2m", 0.2794, 0, 0.3806], ["Te", "2n", 0.2357, 0.5, 0.8207]], "relaxed_in": "r²SCAN+rVV10", "starting_structure": "a calculated one from the Alexandria database"}, "ground_state": {"method": "r²SCAN+rVV10", "program": "dft", "energy_above_hull_meV_per_atom": 29, "magnetic_order": "none"}, "notes_on_the_results": {"notes": ["The free electrons' plasma energy is 2.40 eV (2.9 along b, 2.6 at 42° from c and 1.4 at 44° from a). The plasmon is given for light polarised in the direction in which the crystal conducts best. That polarisation's ε₁ first rises through zero at 0.37 eV, but with an ε₂ of 35 that is too damped to count as a plasmon. The lowest zero that is sharp, or has little loss, is the plasmon at 18.09 eV.", "Up to 8 eV, the mean ε₂ of the transitions between bands has a local peak of 37 at 0.8 eV. For light polarised in the direction in which the crystal conducts best, the ε₂ of the transitions between bands is already over 1 at 0.3 eV, the lowest energy that is looked at, so no onset is given. A clear window, in which it stays under 1 just above the plasmon, is looked for only where the plasmon lies under 5 eV.", "At 633 nm, by axis, ε is −5.2 + 16i at 43° from c, −2.4 + 18i along b and 17 + 16i at 45° from a. Depending on the polarisation, the reflectance runs from 46 to 57%, a contrast of 11 points.", "The absorption of a small sphere of it in water has no strong, clear peak between 0.5 and 5 eV, but rises to 59 μm² per μm³ by 5 eV. The sphere's plasmon needs ε₁ near −3.5 and a small ε₂.", "From 3.76 eV to 5.71 eV, ε₁ is negative for one polarisation and positive for another, and that is the widest of several such stretches. But to count as hyperbolic it has to be larger in size than ε₂ in both, and no such range is 0.05 eV wide. Within that stretch it comes nearest at 4.60 eV, where ε is −3.4 + 6.0i at 32° from a and 2.8 + 6.1i at 30° from c."]}, "run_times": {"this_property": ["r²SCAN+rVV10 single point with independent-particle optics (6 atoms, 360 k-points, 49 empty bands, k·p interpolation between the k-points): 33 min on 4 vCPUs (AMD EPYC)."]}}